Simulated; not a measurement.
{"formula": "NpPuO4", "space_group": "R-3m", "property": "relaxed structure and formation energy", "method": {"name": "r²SCAN+U (U = 1 eV on Np and 1 eV on Pu)", "program": "dft", "known_error": "On 18 oxides and halides of Np and Pu in our tests, each left out of the fit of its elements' energies, it missed measured formation enthalpies by 0.04 eV per atom on average, but, partly against estimated enthalpies, it put some halides 0.05 to 0.27 too low."}, "notes": ["A learned potential took the relaxation's first steps, and DFT finished it. No distortion of lower symmetry was looked for, except any that an order of spins or orbitals brings, so the crystal may be unstable against one.", "The values with spin–orbit coupling rest on a further run, with no atom moved and the spins started along c. All the others leave it out.", "The hull is built from a list of measured and predicted phases of these elements, in the same method. Most of those were relaxed by a learned potential and then loosely by DFT, which in a few left the potential's cell as it was.", "The energies of the metals with a U, and of O₂, F₂ and Cl₂, each have a shift that is fitted to measured formation enthalpies.", "The density takes Pu's mass number as 244.", "A label such as O1 counts that element's sites, in the structure's order.", "The formation energy is relative to Np's fitted energy, Pu's fitted energy and O₂'s fitted energy.", "The moments on neptunium and plutonium are the spins alone, without the orbital moment, which opposes the spin and is usually as large or larger. The real moments on neptunium and plutonium, and their order, may be quite different, or they may vanish.", "Neptunium and plutonium have no stable isotopes, so this crystal is radioactive.", "The formation energy isn't corrected for spin–orbit coupling.", "In our tests on NpO₂ and PuO₂, the gap in r²SCAN+U was 0.9 to 1.4 eV too narrow (against the measured gaps in McCleskey et al., J. Appl. Phys. 113, 013515, 2013).", "r²SCAN+U can choose the wrong magnetic order, or give one to a crystal that really has none."], "caution": "Some of these results are doubtful; see the notes after them.", "values": {"formation_energy_eV_per_atom": -3.642, "energy_above_hull_meV_per_atom": 0, "band_gap_eV": 1.24, "gap_is_direct": false, "least_direct_gap_eV": 1.37, "density_g_per_cm3": 11.36, "volume_Å3_per_atom": 13.28, "magnetic_order": "ferromagnetic", "kind_of_order_is_decided_in_this_method": true, "net_moment_μB_per_formula_unit": 7.0, "band_gap_with_spin_orbit_eV": 1.22, "dimensions_of_bonding": 3, "is_polar": false, "nearest_neighbours_Å": {"Pu–O": 2.33, "Np–O": 2.34}, "neighbours": {"Np": "8 O (6 at 2.34 and 2 at 2.39 Å) [NpO₈ cube]", "Pu": "8 O (6 at 2.33 and 2 at 2.38 Å) [PuO₈ cube]", "O1": "3 Pu at 2.33 Å and 1 Np at 2.39 Å", "O2": "3 Np at 2.34 Å and 1 Pu at 2.38 Å"}, "shortest_distances_of_other_pairs_Å": {"Np–Np": 3.81, "Pu–Pu": 3.81, "Np–Pu": 3.85}, "lowest_mixture_of_other_formulas": [{"formula": "NpPu3O8", "space_group": "Cmmm", "share_of_atoms": 0.667, "formation_energy_eV_per_atom": -3.626, "structure_is_by_analogy": true}, {"formula": "NpO2", "space_group": "Fm-3m", "share_of_atoms": 0.333, "formation_energy_eV_per_atom": -3.662, "structure_is_from": "the Materials Project"}], "energy_above_that_mixture_meV_per_atom": -4}, "structure": {"cell": {"a": 3.814, "c": 18.981}, "sites": [["Np", "3a", 0, 0, 0], ["Pu", "3b", 0, 0, 0.5], ["O", "6c", 0, 0, 0.1261], ["O", "6c", 0, 0, 0.3747]], "relaxed_in": "r²SCAN+U (U = 1 eV on Np and 1 eV on Pu)", "before_relaxation": {"source": "a calculated one from the Alexandria database", "space_group": "R-3m", "cell": {"a": 3.817, "c": 18.611}, "sites": [["Np", "3a", 0, 0, 0], ["Pu", "3b", 0, 0, 0.5], ["O", "6c", 0, 0, 0.1224], ["O", "6c", 0, 0, 0.3725]]}}, "notes_on_the_results": {"notes": ["Through its 8 O, Np shares edges with 6 Np and 6 Pu. Through its 8 O, Pu shares edges with 6 Np and 6 Pu.", "Another structure of this formula, one built by analogy with a form of PaPuO₄, in space group I4_1/amd, lies 5 meV per atom above the crystal, which counts as a tie, and has nearly the same volume.", "Occupations of the f shells' natural orbitals, out of 1 for each spin, with U = 1 eV on Np and 1 eV on Pu: Np, majority 0.99, 0.98 × 2, 0.17, 0.08 × 2, 0.07 and minority 0.13, 0.05 × 3, 0.03 × 3; Pu, majority 0.99 × 3, 0.98, 0.20, 0.12 × 2 and minority 0.15, 0.06 × 2, 0.05, 0.04 × 3. These 5f orbitals are found without spin–orbit coupling, which would mix them, so the real states are combinations of them.", "The electrons with a U may settle in several states, and this is the lowest that a search found in this cell.", "The band gap is indirect, from a point near k = (0.18, 0.18, 1.5) to the zone-boundary point k = (0, 0.5, 1). Both edges of the gap belong to the majority spin. The least direct gap within one spin lies at a point near k = (0.2, 0.22, 1.49). Here k is in the reciprocal axes of the conventional cell."]}, "run_times": {"relaxation_and_ground_state": ["The learned potential PET-OMat, first guess at the structure, which DFT may not use (6 atoms): 13 s on 4 vCPUs (AMD EPYC).", "r²SCAN+U single point, 18 runs (spin-polarised): from 9 s (6 atoms, 64 k-points, light settings) to 2.1 min (6 atoms, 108 k-points) on 4 vCPUs, summing to 13 min.", "r²SCAN+U single point, 2 runs (24 atoms, spin-polarised, light settings): 56 s (50 k-points) and 81 s (64 k-points) on 16 vCPUs (Intel Xeon).", "r²SCAN+U search for the lowest filling of the orbitals, 2 runs (6 atoms, 32 k-points, spin-polarised, light settings): 10 to 39 s each on 4 vCPUs.", "r²SCAN+U relaxation (6 atoms, 256 k-points, spin-polarised, 8 steps): 2.3 min on 4 vCPUs (AMD EPYC).", "r²SCAN+U relaxation (12 atoms, 256 k-points, spin-polarised, 6 steps): 2.1 min on 16 vCPUs (Intel Xeon).", "r²SCAN+U single point with band energies, 4 runs (6 atoms, spin-polarised): from 21 s (108 k-points, bands at 20 k-points) to 71 s (512 k-points, bands at 100 k-points) on 4 vCPUs, summing to 2.8 min.", "r²SCAN+U+SOC single point with band energies (6 atoms, 108 k-points, bands at 20 k-points): 1.9 min on 4 vCPUs (Intel Xeon).", "Together these used 2.6 vCPU-hours."]}}